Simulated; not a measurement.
{"material": "amorphous Co₆₅B₁₉Nb₁₆", "nominal_atomic_percent": {"B": 19.0, "Co": 65.0, "Nb": 16.0}, "how_its_cells_were_made": "The learned potential PET-OMat-S 1.0 cooled 4 melts of about 100 atoms (starting temperature 3100 to 3400 K) at 84 to 93 K/ps, with its pressure corrected to DFT's, to 45% of their starting temperature, and then to 300 K in a few ps. VASP, in r²SCAN at one k-point, with collinear spin from a ferromagnetic start, then relaxed each glass's atoms and volume at 0 K. So fast a quench leaves more disorder than a real glass has, and the composition may really crystallise or unmix.", "cell": "Number 1 of 4. One cell's values scatter about the glass's.", "atoms_in_the_cell": {"B": 19, "Co": 65, "Nb": 16}, "structure": {"method": "A learned potential's quench, relaxed in r²SCAN by VASP.", "cubic_cell_side_angstrom": 10.268, "positions_angstrom": {"B": [[0.29, 5.6, 7.7], [5.58, 2.02, 0.4], [0.4, 7.76, 5.48], [7.79, 1.61, 8.29], [9.95, 5.26, 3.79], [9.55, 2.15, 3.17], [8.81, 2.42, 6.88], [4.85, 5.3, 1.27], [10.26, 7.3, 7.24], [2.0, 0.3, 5.86], [0.21, 0.0, 8.49], [3.93, 4.64, 4.63], [8.76, 7.62, 10.04], [4.76, 7.0, 8.5], [5.18, 8.32, 1.29], [9.7, 8.55, 2.72], [7.42, 6.37, 6.2], [8.24, 3.84, 0.68], [1.56, 7.41, 0.61]], "Co": [[9.53, 0.3, 2.33], [8.07, 4.35, 6.29], [3.72, 5.32, 6.93], [6.87, 7.68, 4.66], [4.91, 3.35, 6.05], [1.02, 1.44, 4.01], [6.14, 4.08, 0.17], [7.8, 5.51, 4.06], [1.9, 4.84, 8.5], [8.62, 6.19, 7.81], [3.54, 6.64, 4.98], [4.58, 8.82, 5.06], [4.1, 5.24, 9.54], [3.55, 8.25, 3.07], [0.91, 0.61, 0.15], [1.82, 5.35, 0.63], [4.49, 8.68, 9.62], [1.78, 4.85, 4.82], [9.88, 3.38, 4.9], [1.91, 0.96, 7.91], [1.86, 9.05, 9.44], [9.97, 5.79, 5.75], [3.48, 7.06, 1.05], [9.2, 7.29, 4.05], [8.63, 0.16, 7.25], [10.23, 8.53, 0.84], [7.05, 5.3, 1.87], [0.18, 1.31, 6.31], [3.29, 5.19, 2.73], [5.42, 3.83, 3.09], [4.35, 1.04, 6.74], [3.47, 3.17, 8.22], [8.09, 9.47, 3.88], [3.66, 9.78, 1.27], [3.31, 0.51, 4.19], [8.63, 8.16, 6.28], [8.8, 3.89, 2.69], [8.52, 1.28, 4.81], [2.21, 8.67, 5.01], [1.56, 2.82, 9.84], [5.81, 5.33, 5.29], [6.06, 10.22, 0.61], [5.76, 6.7, 0.15], [3.27, 2.92, 3.67], [5.5, 7.31, 6.58], [0.19, 3.66, 7.21], [5.6, 2.64, 8.59], [0.32, 6.71, 9.4], [5.47, 1.64, 4.5], [2.73, 6.99, 8.99], [10.04, 4.34, 9.66], [8.07, 3.69, 8.57], [4.64, 1.51, 2.14], [1.84, 6.76, 6.68], [6.82, 2.04, 6.61], [6.17, 0.32, 8.52], [9.81, 1.9, 8.77], [2.26, 1.57, 1.84], [7.2, 3.26, 4.5], [9.48, 8.56, 8.54], [0.01, 9.6, 4.64], [7.94, 5.77, 9.96], [9.73, 2.35, 0.95], [7.44, 2.09, 10.13], [0.83, 9.18, 6.93]], "Nb": [[7.56, 8.05, 1.7], [6.12, 5.13, 7.97], [3.72, 0.9, 9.54], [1.37, 6.88, 3.25], [5.68, 9.71, 3.11], [6.53, 9.85, 6.03], [9.61, 6.04, 1.5], [1.57, 9.57, 2.47], [6.9, 8.14, 8.57], [1.06, 3.77, 2.53], [5.38, 6.64, 3.08], [2.38, 2.73, 5.99], [3.49, 8.93, 7.29], [7.29, 1.87, 2.28], [3.66, 3.41, 0.86], [8.59, 10.24, 10.14]]}}, "density": {"method": "The volume that VASP's r²SCAN gave after the learned potential's quench.", "known_error": "Against 31 measured amorphous metals it was 3% high on average, and its root-mean-square error in a change was 9%.", "g_per_cm3": 8.47}}